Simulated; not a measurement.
{"formula": "Gd3CoAlS7", "space_group": "P6_3", "property": "a calculation that gave no result", "of": {"calculation": "the dielectric response"}, "method": {"name": "the dielectric response, for the crystal as relaxed in r²SCAN", "program": "dft"}, "notes": ["Perturbation theory here doesn't take r²SCAN with spin. So this calculation moves atoms for the vibrations and the Born charges, and takes the electronic permittivity from HSE06, or failing that from PBEsol. It also repeats the whole in PBEsol, for comparison.", "The remaining notes are on the crystal's structure and ground state.", "r²SCAN can choose the wrong magnetic order, or give one to a crystal that really has none."], "caution": "The crystal's structure or ground state is in some doubt; see the notes after the results.", "structure": {"cell": {"a": 9.683, "c": 6.156}, "sites": [["Gd", "6c", 0.154, 0.377, 0], ["Co", "2a", 0, 0, 0.3243], ["Al", "2b", "1/3", "2/3", 0.4249], ["S", "2b", "1/3", "2/3", 0.7867], ["S", "6c", 0.0919, 0.5698, 0.2732], ["S", "6c", 0.0998, 0.2334, 0.5886]], "relaxed_in": "r²SCAN", "starting_structure": "a calculated one from the Open Quantum Materials Database"}, "ground_state": {"method": "r²SCAN", "program": "dft", "energy_above_hull_meV_per_atom": 21, "magnetic_order": "ferrimagnetic", "kind_of_order_is_decided_in_this_method": false}, "notes_on_the_results": {"notes": ["The electrons, or their response, did not reach self-consistency.", "The remaining notes are on the crystal's structure and ground state.", "The magnetic order is undecided, since the lowest states are too close to rank with confidence.", "In its magnetic order, a distortion shifts atoms by up to 0.02 Å, which is averaged out in the structure that is given.", "Without a U, the gap in r²SCAN of a compound with moments on an open d shell can be several times too narrow."]}, "run_times": {"this_calculation": ["r²SCAN finite-difference Γ-point phonons with their ground state, with its SCF unconverged, 2 runs (24 atoms, 48 k-points, spin-polarised): 11 to 14 min each on 16 vCPUs (AMD EPYC)."]}}